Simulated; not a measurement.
{"reaction": "BCl2(O2CH) → BCl2 + O2CH", "what": "Loss of O2CH from dichloro(formato)borane as a radical, in the gas", "ligands": {"O2CH": "formato"}, "about": "Each species is calculated as one uncharged molecule in vacuum, in its lowest form found, whatever its form in a real solid, liquid or vapour. Molecules are chosen to fill series, and some have never been made.", "series": ["Loss of O2CH from MCl2(O2CH) as a radical, in the gas", "Loss of X from BCl2X as a radical, in the gas"], "method": {"program": "The DFT code, in Gaussian basis sets, with all electrons and scalar relativity (X2C).", "structures": "Shapes, conformers and spins were searched with the learned potential OrbMol-v2. The lowest few of each spin were then relaxed in PBE0-D3(BJ), which also gave the harmonic vibrations. That used x2c-TZVPPall on C and H, and the energies' basis on other atoms.", "energies": "Single points on those structures, each with a search for lower electronic states, in x2c-TZVPPall (quadruple zeta from K on) with added diffuse functions, and with no counterpoise correction. Open shells are unrestricted, and so is a singlet where that lowers it. Each species has the spin that is lowest in ωB97M-V, which is the main method. ωB97M(2) is a double hybrid.", "CCSD(T)": "On restricted Hartree–Fock orbitals, in x2c-TZVPPall, plus MP2's change on going to x2c-QZVPPall with added diffuse functions. Hf to Hg instead have cc-pwCVTZ-PP and cc-pwCVQZ-PP, with core potentials. The valence is correlated, with any shells just under it, and the rest is frozen. It isn't extrapolated to a complete basis. Where CCSD(T)'s reference wasn't Hartree–Fock's lowest determinant, both runs of MP2 kept that reference, by maximum overlap. ", "thermal_terms": "An ideal gas at 1 bar, of rigid rotors with PBE0-D3(BJ)'s unscaled harmonic vibrations. The entropy of modes under about 100 cm⁻¹ is damped by Grimme's formula. Only one conformer counts, so entropies and free energies of floppy molecules are rough. All the methods share these terms, and the spin–orbit shift.", "charges_and_bond_orders": "Intrinsic charges and spin populations come from the DFT code's own form of intrinsic atomic orbitals, and bond orders are Wiberg–Mayer indices in similar orbitals.", "spin_orbit_coupling": "Only degenerate radicals' first-order lowering is counted, from their PBE0 orbitals, or for a free atom from the DFT code's built-in PBE atom."}, "check_against_measurements": "This reaction counts as unchecked, as the check had too few cases like it. On 36 measured main-group bond enthalpies (nearly all to H, halogens or alkyls, and none of them to Ga or In), ωB97M-V is off by a mean of 10 kJ/mol (3.1%), and passes the marks that were set beforehand.", "check_of_the_search": "Of 139 random reactions that were searched again, with 2.5 times the effort and other random starts, 0 of 263 species and 2 of 32 saddles came out over 4 kJ/mol lower. The largest fall in a barrier was 41 kJ/mol (13%). The reaction enthalpies moved by a mean of 0.1 kJ/mol (0.04%). That leaves out 1 whose repeat hadn't ended.", "doubts": ["Some of these results are doubtful; see the notes after them."], "products_less_reactants": {"enthalpy_at_298_K_kJ_per_mol": {"ωB97M-V": 552.7, "PBE0-D3(BJ)": 513.8, "r²SCAN-D4": 484.9, "ωB97M(2)": 546.1, "CCSD(T)": 545.3}, "agreement": "The 5 values agree on its sign. They span 68 kJ/mol, or 12% of ωB97M-V's.", "its_parts_kJ_per_mol": {"ωB97M-V electronic energy": 575.0, "spin–orbit shift": 0.0, "PBE0-D3(BJ) zero-point energy": -25.6, "heating to 298 K": 3.3}, "PBE0-D3(BJ)_entropy_at_298_K_J_per_mol_K": 168, "ωB97M-V_Gibbs_energy_at_1_bar_kJ_per_mol": {"298 K": 503, "500 K": 468, "700 K": 433}, "D3(BJ)_dispersion's_part_of_PBE0's_value_kJ_per_mol": 6.6}, "the_broken_bond_in_PBE0-D3(BJ)": {"ligand": "O2CH", "binds": "by 1 of its 2 possible donor atoms", "distances_Å": {"B–O": [1.365, 2.923]}, "sum_of_those_bonds'_orders": 1.05, "relaxed_force_constant_N_per_m": 543, "ligand's_intrinsic_charge_e": -0.23, "ligand's_Bader_charge_e": -0.8, "electronic_energy_to_part_the_unrelaxed_fragments_kJ_per_mol": 553, "their_relaxation_afterwards_kJ_per_mol": {"the rest": -3, "the ligand": -16}}, "ceilings_on_the_rate": {"method": "A rough ceiling, as no path was searched: the equilibrium constant, times the rate at which the two products would rejoin if every collision of hard spheres 5 Å across did so, and at most kT/h. A barrier to rejoining, a change of spin or the need to line up makes the real rate lower, perhaps by powers of ten. It's the forward rate alone, in the high-pressure limit, so a small molecule at a reactor's pressure can be far slower, and a surface far faster. The rates aren't checked against measurements, and an error of 10 kJ/mol changes one 8-fold at 300 °C. The methods share their entropies, whose error can be tenfold too, and isn't in the spread.", "200 °C": {"log10_of_the_rate_per_s": {"ωB97M-V": -42.3, "PBE0-D3(BJ)": -38.0, "r²SCAN-D4": -34.8, "ωB97M(2)": -41.6, "CCSD(T)": -41.5}, "spread_across_methods_in_powers_of_ten": 7.5, "in_ωB97M-V": {"set_by": "the products' parting", "ΔH_kJ_per_mol": 553, "log10_of_the_prefactor_of_exp(−ΔH/RT)_per_s": 18.7}}, "300 °C": {"log10_of_the_rate_per_s": {"ωB97M-V": -31.6, "PBE0-D3(BJ)": -28.1, "r²SCAN-D4": -25.5, "ωB97M(2)": -31.0, "CCSD(T)": -31.0}, "spread_across_methods_in_powers_of_ten": 6.2, "in_ωB97M-V": {"set_by": "the products' parting", "ΔH_kJ_per_mol": 552, "log10_of_the_prefactor_of_exp(−ΔH/RT)_per_s": 18.7}}, "400 °C": {"log10_of_the_rate_per_s": {"ωB97M-V": -24.2, "PBE0-D3(BJ)": -21.1, "r²SCAN-D4": -18.9, "ωB97M(2)": -23.6, "CCSD(T)": -23.6}, "spread_across_methods_in_powers_of_ten": 5.3, "in_ωB97M-V": {"set_by": "the products' parting", "ΔH_kJ_per_mol": 552, "log10_of_the_prefactor_of_exp(−ΔH/RT)_per_s": 18.6}}}, "species": [{"species": "BCl2(O2CH)", "name": "dichloro(formato)borane", "formula": "CHBCl2O2", "spin": "singlet", "starts_relaxed": {"by the learned potential": 24, "by DFT, until clearly higher": 4}, "in_PBE0-D3(BJ)": {"bonds_to_the_centre": [{"ligand": "Cl", "count": 2, "distances_Å": {"B–Cl": 1.742}, "bond_order": 1.19, "relaxed_force_constant_N_per_m": 362, "ligand's_intrinsic_charge_e": -0.07}, {"ligand": "O2CH", "count": 1, "binds": "by 1 of its 2 possible donor atoms", "distances_Å": {"B–O": [1.365, 2.923]}, "sum_of_those_bonds'_orders": 1.05, "relaxed_force_constant_N_per_m": 543, "ligand's_intrinsic_charge_e": -0.23}], "angles_degrees": {"Cl–B–Cl": [120], "Cl–B–O": [117, 123]}, "centre's_charge_e": {"intrinsic": 0.36, "Bader": 2.19}, "dipole_moment_D": 1.8, "highest_filled_level_eV": -9.03, "orbital_gap_eV": 7.4, "zero_point_energy_kJ_per_mol": 80.9, "entropy_at_298_K_J_per_mol_K": 350, "strongest_harmonic_infrared_bands_[cm⁻¹,km/mol]": [[1010, 401], [1091, 79], [1272, 884], [1413, 64], [1863, 266]], "atoms_Å": "B 0.000 0.000 0.000; Cl -0.423 -1.683 -0.157; Cl 1.258 0.490 1.096; O -0.749 0.889 -0.715; C -0.410 2.155 -1.082; O 0.694 2.533 -1.283; H -1.322 2.752 -1.206"}}, {"species": "BCl2", "name": "boron dichloride", "formula": "BCl2", "spin": "doublet", "⟨S²⟩_in_ωB97M-V": 0.752, "starts_relaxed": {"by the learned potential": 8, "by DFT, until clearly higher": 3}, "in_PBE0-D3(BJ)": {"bonds_to_the_centre": [{"ligand": "Cl", "count": 2, "distances_Å": {"B–Cl": 1.719}, "bond_order": 1.35, "relaxed_force_constant_N_per_m": 373, "ligand's_intrinsic_charge_e": -0.01}], "angles_degrees": {"Cl–B–Cl": [125]}, "centre's_charge_e": {"intrinsic": 0.02, "Bader": 1.42}, "centre's_intrinsic_spin_population": 0.88, "dipole_moment_D": 0.28, "highest_filled_level_eV": -6.45, "orbital_gap_eV": 4.4, "zero_point_energy_kJ_per_mol": 11.9, "entropy_at_298_K_J_per_mol_K": 270, "strongest_harmonic_infrared_bands_[cm⁻¹,km/mol]": [[282, 1], [703, 19], [1008, 388]], "atoms_Å": "B 0.000 0.000 0.000; Cl -1.614 -0.338 0.486; Cl 0.955 -0.980 -1.041"}}, {"species": "O2CH", "name": "the neutral radical of the formato ligand", "formula": "CHO2", "smiles": "[O]C=O", "spin": "doublet", "⟨S²⟩_in_ωB97M-V": 0.756}], "notes_on_the_results": {"doubts": ["CCSD(T) is unsure for O2CH, whose T1 diagnostic is 0.050.", "The DFT code warned of O2CH in CCSD(T) (other roots, reference not lowest), so that method's value is less sure."]}, "run_times": ["search over shapes, conformers and spins, with the learned potential OrbMol-v2, 3 runs (3 to 7 atoms): 9 to 41 s each on 4 vCPUs (AMD EPYC, Intel Xeon).", "PBE0-D3(BJ) relaxations and vibrations, in the DFT code, 3 runs (3 to 7 atoms): 54 to 131 s each on 4 vCPUs (AMD EPYC, Intel Xeon).", "single points in four functionals, with PBE0's charges and bond orders, in the DFT code, 3 runs (3 to 7 atoms): 13 to 37 s each on 4 vCPUs (AMD EPYC).", "CCSD(T) in a triple-zeta basis, and MP2 in a quadruple-zeta one, in the DFT code (7 atoms): 43 s on 8 vCPUs (AMD EPYC).", "CCSD(T) in a triple-zeta basis, and MP2 in a quadruple-zeta one, in the DFT code, 3 runs (3 to 4 atoms): 8 to 47 s each on 4 vCPUs (AMD EPYC, Intel Xeon).", "PBE0-D3(BJ) single points of the two unrelaxed fragments, in the DFT code (3 atoms): 6 s on 4 vCPUs (AMD EPYC)."]}